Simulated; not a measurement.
{"formula": "ZrCrFe", "space_group": "C2/m", "property": "orbital make-up of the electronic states", "method": {"name": "r²SCAN, with Löwdin's projections of the states", "program": "our DFT code", "known_error": "In our tests on 61 crystals, our DFT code and VASP agreed within 0.05 eV on a centre and 1 point on a share nine times in ten, but another choice of orbitals often changes a share by 10 to 60% of itself, and typically moves a centre by 0.1 eV, or by 0.3 for an early metal's d and 0.7 for a metal's p."}, "notes": ["Our DFT code projects the states on free atoms' orbitals, made orthogonal by Löwdin's method, and our own script averages over energy, so counts and shares are approximate.", "A shell's centre is the mean energy of the middle 80% of its filled states, over all its element's atoms, and its marks are the means around their 10% and 90% points. Its count includes its share of the bonds, so a formally empty shell has one too.", "Energies are from the Fermi level, and states are counted down to −12 eV, or −17 for Zr 4d and Cr 3d. A shell may have gaps between its marks, so its centre is a mean and needn't be a level. Weight in a distant band can pull a mark far out, and the centre too.", "Densities of states are of both spins, and are converged to about 5%, except beside narrow peaks and in dips. Those at the Fermi level are averaged over about 0.1 eV, so beside a steep edge they take in its tail.", "The rest of the states lies in shells that aren't named, such as most elements' outer s, or in no orbital, as between the atoms. Most metals' empty p shells aren't projected on, so their neighbours' counts and shares take in part of that weight.", "The remaining notes are on the crystal's structure and ground state.", "r²SCAN puts the magnetic metals Cr, Fe and Co too low in energy beside many of their compounds, so one that has been made can seem unstable, most of all where that element is among its competing phases.", "r²SCAN can give a metal moments that are too large, or that the real one lacks, and can choose the wrong order."], "structure": {"cell": {"a": 8.623, "b": 5.094, "c": 5.041, "beta": 122.32}, "sites": [["Zr", "4i", 0.3761, 0, 0.6273], ["Cr", "2a", 0, 0, 0], ["Cr", "2c", 0, 0, 0.5], ["Fe", "4e", 0.25, 0.25, 0]], "relaxed_in": "r²SCAN", "starting_structure": "a calculated one from the Alexandria database"}, "values": {"filled_shells": {"Zr 4d": {"electrons_per_atom": 3.2, "centre_eV": -1.99, "lower_mark_eV": -4.1, "upper_mark_eV": -0.5}, "Cr 3d": {"electrons_per_atom": 5.1, "centre_eV": -2.12, "lower_mark_eV": -3.7, "upper_mark_eV": -0.8}, "Fe 3d": {"electrons_per_atom": 6.7, "centre_eV": -2.66, "lower_mark_eV": -4.0, "upper_mark_eV": -0.9}}, "states_at_the_fermi_level_per_eV_per_atom": 0.69, "mean_states_per_eV_per_atom_in_ranges_from_the_fermi_level": {"−1.5 to 0 eV": 1.15, "−0.3 to 0 eV": 0.6, "0 to 0.3 eV": 0.83, "0 to 1.5 eV": 1.15}, "shares_at_the_fermi_level_percent": {"Cr 3d": 31, "Zr 4d": 31, "Fe 3d": 25, "the rest": 14}, "states_at_the_fermi_level_per_eV_per_atom_of_its_element": {"Zr 4d": 0.63, "Cr 3d": 0.63, "Fe 3d": 0.51}}, "ground_state": {"method": "r²SCAN", "program": "our DFT code", "energy_above_hull_meV_per_atom": 107, "magnetic_order": "ferrimagnetic"}, "notes_on_the_results": {"notes": ["Within 1.5 eV of the Fermi level the density of states, per eV and atom and averaged over about 0.1 eV, is highest (1.73) at −1.15 eV. Within 1.5 eV of the Fermi level it is lowest (0.58) at −0.25 eV.", "The remaining notes are on the crystal's structure and ground state.", "The crystal's relaxation began in space group Imma with 6 atoms in the primitive cell, and didn't keep that symmetry."]}, "run_times": {"this_property": ["Our DFT code, r²SCAN single point with density of states (6 atoms, 648 k-points, 16×16×16 k-mesh for the density of states, spin-polarised): 80 s on 16 vCPUs (Intel Xeon)."]}}